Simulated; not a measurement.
{"formula": "LiBaAs", "space_group": "P-6m2", "property": "large polarons", "method": {"name": "r²SCAN+rVV10, by Fröhlich's model and Feynman's solution of it, from the band masses, the Born charges and the vibrations at Γ, with the response to a field in r²SCAN", "program": "dft", "known_error": "In our tests on six simple semiconductors and halides, the electrons' coupling lay within 20% of the value that follows from measurements in five (listed by Devreese, arXiv:cond-mat/0004497) and was half of it in CuCl (whose measured phonon we took from memory), and holes, edges of d or f bands and compounds of Pb, Bi or Po weren't tested."}, "notes": ["Spin–orbit coupling is left out. Where an edge is made of the levels of As, other than s levels, it can change that carrier's mass severalfold, and the other values change with the mass.", "Masses are in electron masses, at the polar phonons' energy from each band edge, and α is the Fröhlich coupling. The model leaves out short-range forces, which can trap a carrier whatever its α.", "The remaining notes are on the crystal's structure and ground state.", "A real form can lie above another if it is made at high pressure or temperature. DFT can also misrank two forms, as r²SCAN puts rutile above anatase, and hcp Co above bcc."], "caution": "Some of these results are doubtful; see the notes after them.", "values": {"electron_frohlich_coupling": 0.879, "electron_polaron_binding_meV": 19, "electron_polaron_mass_m_e": 0.24, "hole_frohlich_coupling": 1.09, "hole_polaron_binding_meV": 23, "hole_polaron_mass_m_e": 0.33, "mean_longitudinal_polar_phonon_meV": 21}, "structure": {"cell": {"a": 4.506, "c": 4.571}, "sites": [["Li", "1a", 0, 0, 0], ["Ba", "1d", "1/3", "2/3", 0.5], ["As", "1e", "2/3", "1/3", 0]], "relaxed_in": "r²SCAN+rVV10", "starting_structure": "a calculated one from the Materials Project"}, "ground_state": {"method": "r²SCAN+rVV10", "program": "dft", "energy_above_hull_meV_per_atom": 44, "magnetic_order": "none"}, "notes_on_the_results": {"notes": ["ε∞ is 8.09 and ε₀ is 19.5, and 1/ε∞ − 1/ε₀, as a mean over directions, is 0.0696. The longitudinal polar modes that screen most lie between 17 and 47 meV.", "Electrons, at Γ: the conductivity mass is 0.19, and α uses ⟨√m⟩² = 0.24. Summed over the polar modes, α is 0.88, and with a mean phonon of 21 meV the length √(ħ/2mω) is 27.2 Å. The polaron is bound by 18.7 meV, and its mass is 0.24. With the band's anisotropy, the coupling is taken to add to the polaron's mass as α = 1.17 would in a round band. By direction and band, the masses run from about 0.087 to 0.50 or more, so one mass stands for them only roughly.", "Holes, at Γ: the conductivity mass is 0.23, and α uses ⟨√m⟩² = 0.38. Summed over the polar modes, α is 1.09, and with a mean phonon of 21 meV the length √(ħ/2mω) is 21.6 Å. The polaron is bound by 23.5 meV, and its mass is 0.33. With the band's anisotropy, the coupling is taken to add to the polaron's mass as α = 1.81 would in a round band. By direction and band, the masses run from about 0.085 to 1.3 or more, so one mass stands for them only roughly.", "With so narrow a calculated gap, ε∞ and a light band's mass can be far off, and the polarons' values with them.", "The remaining notes are on the crystal's structure and ground state.", "The crystal lies 44 meV per atom above another structure of this formula, one built by analogy with a form of LiBaP, in space group P6_3/mmc.", "At its size, the gap in r²SCAN+rVV10 is typically 20 to 40% too narrow, by our tests, and can be under half the real one."]}, "run_times": {"this_property": ["r²SCAN+rVV10 finite-difference Γ-point phonons with their ground state (3 atoms, 7×7×7 k-mesh): 45 s on 4 vCPUs (AMD EPYC).", "r²SCAN DFPT permittivity and Born charges with their ground state (3 atoms, 7×7×7 k-mesh, further k-points of its own for the field's response): 51 s on 4 vCPUs (AMD EPYC).", "r²SCAN+rVV10 single point with band energies, 2 runs (3 atoms, 7×7×7 k-mesh): 5 s (bands at 3 k-points) and 7 s (bands at 42 k-points) on 4 vCPUs (AMD EPYC).", "Together these used 7.2 vCPU-minutes."]}}